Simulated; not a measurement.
{"material": "amorphous Hf₇₇Si₂₃ oxynitride with 29% N", "family": "amorphous high-κ oxides", "design": {"base": "Hf", "second": "Si", "second_percent": 23, "third": null, "third_percent": 0, "fourth": null, "fourth_percent": 0, "nitrogen": 29}, "nominal_atomic_percent": {"Hf": 28.03, "N": 18.44, "O": 45.15, "Si": 8.37}, "method": "One cell of this glass, which learned potentials quenched from the melt and DFT then relaxed. One cell's values scatter about the glass's. Springs kept the hot anions from pairing. So fast a quench leaves more disorder than a real glass has, and the composition may really crystallise or unmix. VASP then calculated the cells in r²SCAN+rVV10 at one k-point, without spin. A cell counts as relaxed if no force is over 0.15 eV/Å. A learned potential proposes how the ions follow a strain or a field, and directions in which it slides are pinned. That can leave one cell's modulus a fifth too high. The moduli are Voigt's averages, an upper bound. Neighbours are counted within 1.32 times the cation's usual distance to its three nearest anions, and their means are over the cations. The mean bond length averages each kind of bond's median. The formation energy is from the elements' crystals and molecules, whose runs had their own cutoff and k-meshes, with no correction. The electrons' responses are plain r²SCAN's. The spectrum is of independent electrons on a finer mesh, with the empty bands raised by HSE06's shift. Tauc's line is fitted where α is 30,000 to 200,000 per cm, and no gap is given where it ends well below the cells' lowest transitions. The index is at 633 nm, from ε∞ in a finite field, with that spectrum's dispersion.", "check_against_measurements": {"summary": "Against measurements on dense films and bulk glasses of oxides and oxynitrides, this method's mean error, and its root-mean-square error in a change, were: density 1% low and 5% (45 cases); Young's modulus 18% low and 21% (29 cases); index 1% high and 3% (34 cases); dielectric constant κ 3% low and 37% (76 cases); Tauc gap 13% low and 23% (31 cases, and 1 with no value). Over amorphous materials of all sorts, they were 1% high and 2% for 50 bond lengths, and 1% high and 13% for 53 coordination numbers. No formation energy or thermal conductivity was compared.", "properties": {"density": {"bar": "met", "least_change_taken_as_resolved": "12%"}, "Young's modulus": {"bar": "missed, with an error in a change of 21% (23% among films), against a bar of 11% and 64% for predicting no change", "least_change_taken_as_resolved": "26%"}, "refractive index": {"bar": "missed, with an error in a change of 4.1% among films, against a bar of 3.5% and 19% for predicting no change", "least_change_taken_as_resolved": "7%"}, "dielectric constant κ": {"bar": "missed, with an error in a change of 37% (45% among films), against a bar of 15% and 90% for predicting no change", "least_change_taken_as_resolved": "57%"}, "Tauc gap": {"bar": "missed, with an error in a change of 23%, against a bar of 9% and 39% for predicting no change", "least_change_taken_as_resolved": "26%"}, "mean bond length": {"bar": "missed, with an error in a change of 2.7% among films, against a bar of 2% and 22% for predicting no change", "least_change_taken_as_resolved": "4%"}, "mean coordination number": {"bar": "missed, with an error in a change of 13% (15% among films), against a bar of 10% and 69% for predicting no change", "least_change_taken_as_resolved": "17%"}}}, "atoms_in_the_cell": {"Hf": 27, "N": 18, "O": 43, "Si": 8}, "density_g_per_cm3": 8.335, "youngs_modulus_gpa": 141.17, "mean_coordination": 5.686, "mean_bond_length_angstrom": 2.059, "formation_energy_ev_per_atom": -2.878, "bulk_modulus_gpa": 116.387, "shear_modulus_gpa": 54.386, "failures": [], "structure_from_the_learned_potential": {"cubic_cell_side_angstrom": 10.636, "positions_angstrom": {"Hf": [[6.802, 9.838, 0.809], [4.862, 6.231, 6.475], [3.931, 1.923, 0.652], [0.432, 2.721, 7.751], [0.83, 0.006, 5.326], [4.765, 4.677, 3.811], [5.925, 1.073, 8.805], [9.641, 4.947, 2.624], [7.825, 5.232, 5.465], [2.316, 6.687, 3.643], [2.746, 8.779, 0.5], [6.889, 2.431, 5.84], [3.797, 3.122, 6.818], [0.522, 3.314, 0.274], [9.844, 0.01, 10.493], [0.12, 8.372, 8.284], [2.491, 0.516, 8.968], [4.665, 9.886, 6.564], [2.61, 5.779, 9.156], [10.621, 7.405, 1.078], [10.006, 7.769, 4.704], [6.97, 4.51, 0.577], [7.323, 9.934, 4.109], [3.462, 10.256, 3.666], [2.121, 2.799, 3.171], [8.489, 10.173, 7.083], [8.697, 2.116, 3.084]], "N": [[9.469, 6.312, 6.552], [5.9, 4.471, 5.571], [2.819, 10.249, 5.614], [2.246, 2.877, 1.168], [8.432, 3.486, 1.616], [0.676, 9.447, 1.13], [0.111, 6.759, 2.987], [10.235, 9.65, 3.81], [1.578, 0.69, 3.383], [4.164, 6.395, 4.59], [7.118, 0.636, 2.382], [8.569, 8.335, 8.292], [8.045, 0.921, 5.058], [4.244, 1.306, 2.705], [3.778, 4.999, 7.726], [1.191, 6.76, 5.31], [8.234, 6.384, 1.075], [5.29, 1.768, 6.816]], "O": [[8.707, 3.833, 4.353], [2.803, 8.556, 2.724], [2.908, 0.198, 0.268], [8.036, 3.863, 7.039], [4.084, 2.18, 9.287], [7.926, 6.032, 9.092], [5.384, 9.917, 4.576], [1.855, 6.964, 0.411], [5.63, 3.024, 1.384], [8.284, 6.496, 3.833], [8.196, 8.794, 5.511], [5.486, 0.49, 0.084], [4.24, 10.411, 8.462], [1.734, 9.255, 9.189], [3.377, 3.23, 4.851], [6.242, 5.6, 2.593], [0.668, 1.496, 9.72], [10.059, 7.136, 9.798], [1.483, 4.094, 9.343], [7.022, 8.425, 2.558], [6.896, 6.644, 6.732], [3.846, 7.462, 9.602], [6.885, 3.259, 9.509], [4.818, 8.543, 0.949], [10.494, 1.359, 6.433], [2.261, 1.944, 7.455], [0.0, 9.067, 6.375], [9.985, 0.96, 1.801], [7.864, 1.597, 7.834], [6.666, 8.05, 10.111], [9.572, 3.288, 9.112], [1.231, 6.566, 7.936], [4.443, 8.057, 6.965], [5.402, 5.793, 0.098], [10.018, 10.314, 8.537], [8.809, 8.843, 0.429], [7.913, 0.401, 10.201], [6.558, 10.126, 7.549], [0.713, 4.274, 6.587], [0.056, 5.099, 0.927], [6.385, 2.721, 3.792], [2.817, 4.851, 2.943], [0.168, 3.276, 3.07]], "Si": [[8.217, 6.831, 7.662], [7.34, 6.828, 2.466], [0.536, 5.878, 6.55], [8.333, 7.449, 10.049], [5.858, 1.798, 2.574], [0.379, 10.419, 2.515], [5.211, 7.361, 10.482], [8.114, 3.102, 8.476]]}}, "structure_relaxed_by_dft": {"cubic_cell_side_angstrom": 10.603, "positions_angstrom": {"Hf": [[6.759, 9.802, 0.799], [4.838, 6.213, 6.492], [3.92, 1.95, 0.601], [0.442, 2.762, 7.788], [0.812, 0.041, 5.322], [4.753, 4.625, 3.811], [5.929, 1.046, 8.775], [9.604, 4.951, 2.623], [7.777, 5.212, 5.437], [2.332, 6.677, 3.638], [2.737, 8.76, 0.478], [6.873, 2.404, 5.819], [3.802, 3.097, 6.843], [0.425, 3.261, 0.378], [9.791, 0.025, 10.447], [0.139, 8.313, 8.233], [2.447, 0.497, 8.924], [4.663, 9.869, 6.547], [2.561, 5.705, 9.194], [10.582, 7.375, 1.087], [9.956, 7.766, 4.689], [6.974, 4.49, 0.536], [7.311, 9.899, 4.093], [3.455, 10.241, 3.656], [2.144, 2.779, 3.153], [8.5, 10.165, 7.052], [8.696, 2.109, 3.071]], "N": [[9.452, 6.291, 6.535], [5.869, 4.418, 5.603], [2.799, 10.223, 5.598], [2.236, 2.889, 1.148], [8.447, 3.463, 1.561], [0.677, 9.417, 1.101], [0.122, 6.732, 3.001], [10.148, 9.643, 3.776], [1.563, 0.68, 3.375], [4.169, 6.365, 4.58], [7.103, 0.633, 2.355], [8.547, 8.303, 8.271], [8.059, 0.916, 5.038], [4.215, 1.361, 2.697], [3.742, 4.985, 7.735], [1.201, 6.787, 5.308], [8.226, 6.373, 1.086], [5.278, 1.704, 6.772]], "O": [[8.719, 3.851, 4.309], [2.812, 8.546, 2.711], [2.907, 0.209, 0.251], [8.062, 3.851, 6.99], [4.075, 2.217, 9.212], [7.901, 5.994, 9.08], [5.359, 9.903, 4.55], [1.852, 6.935, 0.425], [5.633, 3.032, 1.351], [8.267, 6.507, 3.84], [8.15, 8.753, 5.494], [5.459, 0.505, 0.093], [4.22, 10.388, 8.442], [1.748, 9.197, 9.135], [3.372, 3.202, 4.863], [6.261, 5.55, 2.632], [0.658, 1.494, 9.707], [10.031, 7.125, 9.771], [1.404, 4.056, 9.334], [6.99, 8.4, 2.545], [6.87, 6.612, 6.722], [3.816, 7.432, 9.583], [6.829, 3.248, 9.435], [4.81, 8.549, 0.94], [10.433, 1.336, 6.498], [2.235, 1.928, 7.426], [10.563, 9.076, 6.346], [9.964, 0.97, 1.759], [7.831, 1.592, 7.775], [6.642, 8.015, 10.07], [9.508, 3.255, 9.133], [1.231, 6.518, 7.932], [4.416, 8.034, 6.971], [5.382, 5.779, 0.152], [10.025, 10.249, 8.524], [8.76, 8.834, 0.431], [7.852, 0.387, 10.096], [6.559, 10.079, 7.513], [0.738, 4.259, 6.547], [0.073, 5.105, 0.932], [6.408, 2.723, 3.758], [2.821, 4.826, 2.955], [0.165, 3.23, 2.967]], "Si": [[8.195, 6.804, 7.64], [7.32, 6.807, 2.47], [0.555, 5.863, 6.525], [8.308, 7.446, 10.006], [5.845, 1.808, 2.543], [0.375, 10.381, 2.487], [5.184, 7.342, 10.451], [8.083, 3.091, 8.429]]}}, "run_times": ["melt and quench on the learned potential PET-MAD-S 1.6 (with VASP's single points, to correct its pressure), 6 runs (96 to 99 atoms): 6,655 to 10,117 s each on 4 vCPUs (AMD EPYC).", "r²SCAN+rVV10 relaxation in VASP, 6 runs (96 to 99 atoms): 291 to 3,542 s each on 16 vCPUs (AMD EPYC, Intel Xeon).", "r²SCAN response to a field in VASP, 4 runs (96 to 99 atoms): 1,149 to 2,459 s each on 16 vCPUs (AMD EPYC, Intel Xeon).", "r²SCAN+rVV10 force constants in VASP, 4 runs (96 to 99 atoms): 609 to 772 s each on 16 vCPUs (AMD EPYC).", "r²SCAN+rVV10 elastic constants in VASP, 6 runs (96 to 99 atoms): 822 to 2,411 s each on 16 vCPUs (AMD EPYC).", "HSE06 levels in VASP, 4 runs (96 to 99 atoms): 136 to 252 s each on 16 vCPUs (AMD EPYC, Intel Xeon).", "r²SCAN optical spectrum in VASP, 4 runs (96 to 99 atoms): 475 to 1,204 s each on 16 vCPUs (AMD EPYC, Intel Xeon)."]}